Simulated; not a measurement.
{"formula": "Cu3PSe3S", "space_group": "Cm", "property": "point defect", "of": {"defect": "Cr on Cu's site", "site": ["Cu", "4b", 0.0215, 0.2646, 0.5257]}, "method": {"name": "DD-RSH-CAM supercell at one k-point, with the atoms held where r²SCAN left them after a search in PBEsol, and corrected for its size", "program": "Our DFT code for the hybrid's energies, with VASP 6.6.1 for the search and the defect's orbitals, our DFT code for the band gap and the permittivities, our DFT code for the step to the valence-band top, and pydefect 0.10.1 for the correction", "known_error": "Only four levels of V to Ni in semiconductors were checked, which were 0.5 eV from measured ones on average and up to 1.2. Any check of this hybrid's levels against measurement, here or in the notes, used r²SCAN's step from the supercell's highest filled level to the valence-band top. None was repeated with the hybrid's own step, which is used here. That step is calculated in our DFT code. Those checks against measurement, and any on this hybrid's levels in the notes, took its energies from VASP, and weren't repeated with our DFT code's, which are used here."}, "notes": ["Those differ slightly, which adds to the error of any difference between the runs, and can by itself fail a check.", "Where Cr has a partly filled d or f shell, its levels are less sure, since its structures and spins come from semilocal functionals, and a hybrid too can misplace such a shell.", "Only the nearest neighbours are listed, so longer bonds may be left out.", "The remaining notes are on the crystal's structure and ground state.", "r²SCAN puts Cu's and Ag's filled d levels too high, so such a compound's gap is typically 0.6 to 1.1 eV too narrow, and can close."], "caution": "Some of these results are doubtful; see the notes after them.", "structure": {"cell": {"a": 7.631, "b": 7.695, "c": 6.525, "beta": 125.21}, "sites": [["Cu", "2a", 0, 0, 0], ["Cu", "4b", 0.0215, 0.2646, 0.5257], ["P", "2a", 0.5215, 0, 0.0083], ["Se", "2a", 0.1551, 0, 0.7593], ["Se", "4b", 0.1388, 0.2603, 0.2568], ["S", "2a", 0.6315, 0, 0.7748]], "relaxed_in": "r²SCAN", "starting_structure": "a calculated one from the Open Quantum Materials Database"}, "values": {"host_band_gap_eV": 1.3, "stable_charges": [1, 0], "transition_levels": [{"charges": "+1/0", "above_valence_band_eV": 0.94, "below_conduction_band_eV": 0.36}]}, "ground_state": {"method": "r²SCAN", "program": "our DFT code", "energy_above_hull_meV_per_atom": 11, "magnetic_order": "none"}, "notes_on_the_results": {"notes": ["Charges from +3 to −3 were calculated, in a supercell of 48 atoms whose images lie 10.1 Å apart. There, at one mean-value k-point, away from Γ, VASP relaxed 41 defect structures with PBEsol, and then, with r²SCAN, the best at each charge that the defect held. A relaxation stops, often at its first step in the second functional, once it is predicted to gain under 4 meV more in the first or 8 meV in the second, and that gain is counted. One that runs out of steps may have up to 50 meV left. The size correction (after Kumagai and Oba) uses a static permittivity of 12.4 to 13.0 by axis, from our DFT code's perturbation theory with r²SCAN. That functional gives this crystal a direct gap of only 0.52 eV, so the permittivity is a rough one, from a coarse k-mesh that avoids the points of high symmetry. Of two sites it is on the one that is lowest at a charge of +3, by 0.28 eV in PBEsol. Its other charges were started only there, and on another site its levels may differ.", "VASP then ran DD-RSH-CAM on four of the defect's structures and on the perfect cell, with the atoms held. Those are the states that were stable in r²SCAN or might become so, with any other spin that lay lowest in PBEsol but that neither of the two could hold, and the hybrid hasn't tested any other charge. The valence-band top is the perfect cell's highest level, moved by DD-RSH-CAM's own step from its k-point to the true top, and the gap of 1.3 eV is DD-RSH-CAM's by our DFT code. The step from the perfect cell's highest filled level to the valence-band top is 0.27 eV, by two DD-RSH-CAM runs in our DFT code on r²SCAN's structures: the perfect supercell at its one k-point, and the crystal's own cell on a k-mesh. Having only one k-point shifts that level, usually downwards through the exact exchange, and counting the step from it cancels that error. DD-RSH-CAM's share of exact exchange falls from 100% at short range to 8% at long range, which is the inverse of the crystal's electronic permittivity, and is half way between at 0.4 Å. In our tests DD-RSH-CAM gives Cu₂O its measured gap, but makes those of CuCl, CuBr and CuI 0.5 to 0.8 eV too wide. Our DFT code then ran each of VASP's DD-RSH-CAM supercells again, with its own PAW files, starting from VASP's spins, and sought no other spin. The hybrid's energies and forces, the potentials for its size corrections and the perfect cell's levels are all our DFT code's. VASP's runs give only the shapes and heights of the defect's orbitals, which decide whether a state counts, and the atoms' shares of the spin.", "As the Fermi level rises through the gap, the defect's charge goes from +1 to 0. (+1/0) lies 0.94 eV above the valence-band top and 0.36 eV below the conduction-band bottom. No negative state was found to be stable in the gap.", "Counting from the valence-band top, the study from r²SCAN's energies, in HSE06's gap of 1.1 eV, has (+1/0) at 0.66 eV. That puts (+1/0) 0.47 eV below HSE06's conduction-band bottom.", "At a charge of +1, with four unpaired electrons and 95% of the atoms' spin on one Cr, it has 1 S at 2.34 Å and 3 Se at 2.47 to 2.54 Å, where Cu had 1 S at 2.25 Å and 3 Se at 2.39 Å. At a charge of 0, with five unpaired electrons and 92% of the atoms' spin on one Cr, it has 1 S at 2.36 Å and 3 Se at 2.50 to 2.52 Å, where Cu had 1 S at 2.25 Å and 3 Se at 2.39 Å.", "In DD-RSH-CAM some of the charge is in a band at a charge of +2, so that state is left out.", "The remaining notes are on the crystal's structure and ground state.", "The crystal lies 11 meV per atom above another structure of this formula, one from our own calculations in space group Pmn2_1."]}, "run_times": {"this_property": ["Our DFT code, r²SCAN DFPT permittivity and Born charges with their ground state (8 atoms, 245 k-points, further k-points of its own for the field's response): 1.8 min on 16 vCPUs (AMD EPYC).", "Our DFT code, RPA@r²SCAN dielectric matrix at one q-point with its ground state (8 atoms, 4 k-points, 653 empty bands, 150 eV screening cutoff): 22 s on 16 vCPUs (AMD EPYC).", "Our DFT code, DD-RSH-CAM single point (8 atoms, 100 k-points): 92 s on 16 vCPUs (AMD EPYC).", "Our DFT code, DD-RSH-CAM's screened stand-in single point with band energies (8 atoms, 100 k-points, bands at 3 k-points): 2.0 min on 16 vCPUs (AMD EPYC).", "Our DFT code, r²SCAN single point (8 atoms, 60 k-points): 7 s on 4 vCPUs (Intel Xeon 6975P-C).", "Our DFT code, HSE06 single point with band energies (8 atoms, 100 k-points, bands at 3 k-points): 86 s on 16 vCPUs (AMD EPYC).", "Our DFT code, r²SCAN single point with band energies (8 atoms, 128 k-points, bands at 4 k-points): 14 s on 4 vCPUs (AMD EPYC).", "Our DFT code, r²SCAN DFPT permittivity and Born charges with their ground state (8 atoms, 60 k-points): 2.8 min on 16 vCPUs (AMD EPYC).", "Our DFT code, r²SCAN DFPT Γ-point phonons with their ground state (8 atoms, 60 k-points): 11 min on 16 vCPUs (AMD EPYC).", "pydefect, finite-size charge corrections, 56 runs: 2 to 3 s each on 4 vCPUs (AMD EPYC), summing to 2.2 min.", "Our DFT code, DD-RSH-CAM single point of the perfect supercell for the step to the valence-band top (48 atoms, 1 k-point): 64 s on 16 vCPUs (Intel Xeon).", "Our DFT code, DD-RSH-CAM single point with band edges for the step to the valence-band top (8 atoms, 125 k-points): 84 s on 16 vCPUs (Intel Xeon).", "Our DFT code, DD-RSH-CAM single point of a supercell, 5 runs (48 atoms, 1 k-point): from 4.3 min to 18 min (both of those: spin-polarised) on 4 vCPUs (Intel Xeon), summing to 53 min.", "Its runs, timed or not, include those on the perfect crystal, and the semilocal search for the defect's structures."]}}